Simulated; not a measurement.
{"material": "Fm-3m Al(111) on Pm-3m TiTc(111)", "family": "joints between two conductors", "design": {"substrate": "TiTc", "film": "Al", "fit": 1}, "method": "One abrupt interface between two stoichiometric slabs in vacuum, at 0 K, with the film strained to the substrate. Indices are on the axes of each space group's standard setting. Each crystal was relaxed beforehand in r²SCAN+rVV10 in VASP. The learned potential PET-MAD ranked its faces and endings, and with D3 chose the arrangement, and but for magnetic metals and some other magnets set the film's thinning and inner displacements and each slab's far face, which DFT holds as they are. r²SCAN+rVV10 in our DFT code (PAW, 480 eV, dipole correction) relaxed up to 6 Å on each side of the interface, and the same atoms of each slab alone, for up to three pairs of endings. The values are those of the pair with the highest work of separation less the cost of its two cuts, which is the potential's less what the bare slabs gain in DFT.", "check_against_measurements": {"summary": "The works were compared with published values for 30 pairs. The 6 pairs of solid elements, whose values rest on estimated surface energies, were 0.27 J/m² off (root mean square), but the 24 of a metal on a carbide, nitride or boride, mostly measured as liquid drops and then raised by 28% (the median by which the solid metals' calculated surface energies exceed their liquids' measured surface tensions), were 1.3 J/m² too high on average, and their differences hardly beat predicting none (1.15 against 1.26 J/m²). The work functions of 41 faces, nearly all of elements, were 0.31 eV off, and 0.11 eV too low on average. Works between other compounds, and the distance, are unchecked. About a fifth of the library was added after this comparison: most of its magnets, ordered alloys and semimetals, every crystal of over 24 atoms, and those with Pr, Nd or a noble gas.", "properties": {"work of separation": {"bar": "missed, with an error in a change of 1.18 J/m², against a bar of 0.45 and 1.44 for predicting no change", "least_change_taken_as_resolved": "1.45 J/m²"}, "contact potential": {"bar": "missed, with an error in a change of 0.41 eV, against a bar of 0.30 and 0.82 for predicting no change", "least_change_taken_as_resolved": "0.45 eV"}}}, "warnings": ["Nothing tests how far the two crystals would react in time, or whether this interface could be grown. Other faces, endings or oxygen contents can give very different values."], "caution": "Some of these results are doubtful; see the notes after them.", "substrate": {"formula": "TiTc", "space_group": "Pm-3m", "lattice_lengths_A": [3.088, 3.088, 3.088], "face": "(111)", "cells_in_the_ending": 1, "outer_planes_before_relaxing": "Tc, Ti at 0.9 Å, Tc at 1.8 Å, Ti at 2.7 Å", "on_the_relaxed_bare_face": "each element's outermost atom lies at a depth of 0.0 Å for Tc and 0.7 Å for Ti", "bare_work_function_eV": 4.25}, "film": {"formula": "Al", "space_group": "Fm-3m", "lattice_lengths_A": [3.978, 3.978, 3.978], "face": "(111)", "cells_in_the_ending": 1, "outer_planes_before_relaxing": "Al, Al at 2.3 Å", "note": "The lattice lengths are the unstrained crystal's, and the bare levels the strained film's.", "bare_work_function_eV": 4.18}, "fit": "7 cells of Al(111) on 3 of TiTc(111), with [2-31] along [1-21], in 49.6 Å² and 84 atoms; the film is strained by +1.7% and +1.7% in the plane and −1.1% along its normal", "values": {"work_of_separation_J_per_m2": 4.67, "shortest_distance_across_A": 2.4, "contact_potential_eV": -0.07}, "standard_errors": {}, "definitions": {"work_of_separation_J_per_m2": "The energy to part the interface into two relaxed slabs, with the film still strained.", "shortest_distance_across_A": "The shortest distance between an atom of the substrate and one of the film.", "contact_potential_eV": "The film's work function less the substrate's, on the bare faces that join."}, "search": ["the learned potential PET-MAD, with D3's dispersion, relaxed 32 placings of 2 pairs of endings, and has a work of separation of 5.06 J/m² for this one", "TiTc ends, before relaxing and in one cell of its face, in Tc, Ti at 0.9 Å, Tc at 1.8 Å, Ti at 2.7 Å"], "other_endings": ["in the same DFT with TiTc ending in Ti, Tc at 0.9 Å, Ti at 1.8 Å, Tc at 2.7 Å, which ranks 1.08 J/m² behind: contact potential +0.39 eV and work of separation 3.72 J/m², with a bare work function of 3.79 eV for TiTc and Al–Tc nearest across (its joined cell's furthest atom, of Al, moved 1.37 Å; less sure, for a rearranged joined cell)"], "bonding": "shortest distance across 2.40 Å (Al–Tc, the film's atom first); contacts within 1.17 times their covalent radii and 0.7 Å of both atoms' shortest: Al–Tc 40.4 per nm² at 2.40–2.95 Å, Al–Ti 24.2 per nm² at 2.68–3.03 Å", "structure": {"cell_A": [[0.0, 7.564, 0.0], [-6.551, -3.782, 0.0], [0.0, 0.0, 38.4]], "symbols": "Ti Tc Ti Tc Ti Tc Ti Tc Ti Tc Ti Tc Ti Tc Ti Tc Ti Tc Ti Tc Ti Tc Ti Tc Ti Tc Ti Tc Ti Tc Ti Tc Ti Tc Ti Tc Ti Tc Ti Tc Ti Tc Al Al Al Al Al Al Al Al Al Al Al Al Al Al Al Al Al Al Al Al Al Al Al Al Al Al Al Al Al Al Al Al Al Al Al Al Al Al Al Al Al Al", "substrate_atoms": 42, "positions_from_the_learned_potential_A": [[-4.36, 2.51, 6.92], [-2.18, 1.25, 7.72], [-4.36, -0.0, 8.52], [-4.37, 2.52, 9.39], [-2.18, 1.26, 10.31], [-4.37, -0.0, 11.17], [-4.37, 2.52, 12.05], [-2.18, 1.26, 12.95], [-4.36, -0.0, 13.83], [-4.36, 2.52, 14.72], [-2.18, 1.27, 15.64], [-4.36, -0.0, 16.47], [-4.35, 2.53, 17.36], [-2.18, 1.27, 18.51], [-6.55, -1.27, 6.92], [-4.37, 5.04, 7.72], [-6.55, 3.78, 8.52], [-6.55, -1.26, 9.39], [-4.37, 5.04, 10.31], [-6.55, 3.78, 11.17], [-6.55, -1.26, 12.05], [-4.37, -2.52, 12.95], [-0.0, 0.01, 13.83], [-0.0, 2.52, 14.72], [-4.37, -2.52, 15.62], [-6.54, -3.77, 16.48], [-0.0, 2.51, 17.36], [-4.37, -2.51, 18.56], [-2.18, 6.29, 6.92], [-6.55, 1.25, 7.72], [-2.18, 3.78, 8.52], [-2.18, 6.3, 9.39], [-6.55, 1.26, 10.31], [-2.18, 3.78, 11.17], [-2.18, 6.3, 12.05], [-0.0, 5.04, 12.95], [-2.19, 3.78, 13.83], [-2.19, -1.25, 14.72], [-6.55, 1.27, 15.59], [-2.2, 3.79, 16.48], [-2.19, -1.24, 17.36], [-0.0, 5.05, 18.31], [-4.06, 3.44, 31.48], [-5.32, 2.35, 29.19], [-5.63, 3.98, 26.92], [-4.07, 3.44, 24.65], [-5.22, 2.58, 22.5], [-6.51, 3.74, 18.97], [-1.26, 3.98, 31.48], [-2.51, 2.89, 29.19], [-2.82, 4.52, 26.92], [-1.26, 3.98, 24.65], [-2.45, 2.9, 22.25], [-2.16, 3.85, 18.97], [-2.19, 1.28, 31.48], [-3.44, 0.19, 29.19], [-3.76, 1.81, 26.92], [-2.2, 1.27, 24.65], [-3.48, 0.24, 22.24], [-4.17, 2.47, 20.03], [-5.0, 0.74, 31.48], [-6.25, -0.35, 29.19], [-0.01, 5.06, 26.92], [-5.01, 0.73, 24.65], [-6.11, -0.56, 22.49], [-6.55, 1.26, 20.7], [-5.94, -1.97, 31.48], [-0.64, 0.73, 29.19], [-0.95, 2.36, 26.92], [-5.94, -1.97, 24.65], [-0.67, 0.68, 22.24], [-0.15, 2.38, 20.02], [-0.32, 6.68, 31.48], [-1.57, 5.6, 29.19], [-1.89, -0.35, 26.92], [-0.33, 6.68, 24.65], [-1.8, 5.58, 22.5], [-2.24, -1.05, 20.02], [-3.13, -1.43, 31.48], [-4.38, -2.51, 29.19], [-4.69, -0.89, 26.92], [-3.13, -1.43, 24.65], [-4.37, -2.51, 21.16], [-4.43, 0.0, 18.97]], "relaxed_positions_A": [[-4.36, 2.51, 6.92], [-2.18, 1.25, 7.72], [-4.36, -0.0, 8.52], [-4.37, 2.52, 9.39], [-2.18, 1.26, 10.31], [-4.37, -0.0, 11.17], [-4.37, 2.52, 12.05], [-2.18, 1.26, 12.95], [-4.36, -0.0, 13.83], [-4.36, 2.52, 14.72], [-2.18, 1.26, 15.63], [-4.36, -0.01, 16.47], [-4.35, 2.53, 17.35], [-2.18, 1.26, 18.5], [-6.55, -1.27, 6.92], [-4.37, 5.04, 7.72], [-6.55, 3.78, 8.52], [-6.55, -1.26, 9.39], [-4.37, 5.04, 10.31], [-6.55, 3.78, 11.17], [-6.55, -1.26, 12.05], [-4.37, -2.52, 12.95], [0.0, 0.0, 13.83], [0.0, 2.52, 14.72], [-4.36, -2.52, 15.62], [-6.54, -3.77, 16.47], [-0.0, 2.51, 17.35], [-4.36, -2.52, 18.57], [-2.18, 6.29, 6.92], [-6.55, 1.25, 7.72], [-2.18, 3.78, 8.52], [-2.18, 6.3, 9.39], [-6.55, 1.26, 10.31], [-2.18, 3.78, 11.17], [-2.18, 6.3, 12.05], [0.0, 5.04, 12.95], [-2.18, 3.78, 13.83], [-2.18, -1.26, 14.72], [-6.55, 1.26, 15.59], [-2.19, 3.78, 16.47], [-2.19, -1.25, 17.35], [0.01, 5.04, 18.27], [-4.05, 3.43, 31.57], [-5.3, 2.35, 29.27], [-5.62, 3.97, 27.01], [-4.06, 3.43, 24.74], [-5.22, 2.52, 22.53], [-6.52, 3.73, 18.98], [-1.25, 3.97, 31.57], [-2.5, 2.89, 29.27], [-2.81, 4.51, 27.01], [-1.25, 3.97, 24.74], [-2.46, 2.9, 22.32], [-2.15, 3.83, 18.97], [-2.18, 1.27, 31.57], [-3.43, 0.18, 29.27], [-3.75, 1.81, 27.01], [-2.19, 1.27, 24.74], [-3.46, 0.21, 22.32], [-4.18, 2.5, 20.03], [-4.99, 0.73, 31.57], [-6.24, -0.36, 29.27], [-0.0, 5.05, 27.01], [-4.99, 0.73, 24.74], [-6.14, -0.52, 22.53], [-6.55, 1.26, 20.67], [-5.92, -1.97, 31.57], [-0.63, 0.72, 29.27], [-0.94, 2.35, 27.01], [-5.93, -1.98, 24.74], [-0.63, 0.7, 22.32], [-0.12, 2.38, 20.03], [-0.31, 6.67, 31.57], [-1.56, 5.59, 29.27], [-1.87, -0.35, 27.01], [-0.31, 6.67, 24.74], [-1.76, 5.57, 22.53], [-2.25, -1.08, 20.03], [-3.12, -1.43, 31.57], [-4.37, -2.52, 29.27], [-4.68, -0.89, 27.01], [-3.12, -1.44, 24.74], [-4.37, -2.52, 21.21], [-4.43, 0.0, 18.97]], "largest_force_eV_per_A": 0.008}, "notes_on_the_results": {"warnings": ["The joined cell has rearranged, moving an atom of Al in Al by 1.6 Å, and another search could end elsewhere."]}, "run_times": ["structure search with the learned potential PET-MAD and D3 (84 atoms): 203 s on 16 vCPUs (AMD EPYC).", "r²SCAN+rVV10 relaxation of a slab in our DFT code, 5 runs (42 to 84 atoms): 28 to 347 s each on 16 vCPUs (AMD EPYC).", "r²SCAN+rVV10 single point of a slab in our DFT code, 5 runs (42 to 84 atoms): 43 to 167 s each on 16 vCPUs (AMD EPYC, Intel Xeon)."]}